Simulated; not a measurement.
{"formula": "FeNiSi2", "space_group": "Cm", "property": "magnetocrystalline anisotropy and orbital moments", "method": {"name": "r²SCAN with spin–orbit coupling, in the projected form, by second variation, summed by tetrahedra", "program": "dft", "known_error": "On 20 ferromagnetic metals in our tests, given their measured structures and orders, it had the measured easy direction for 16 and the anisotropy constant within a factor of two for 10, but another order can reverse its sign. r²SCAN has no unique form for spins that can tilt. On 60 random magnets with small cells, in the DFT code but with smearing, older PAW data and coarser k-meshes, the spin–orbit part in its multicollinear form, which we trust less, differed from the projected form's by a median of 21%, and had the other sign for 6. In the projected form, second variation came within 10% of self-consistent runs for 56 of the 58 of those that had both."}, "notes": ["The anisotropy is for 0 K, and includes the dipolar energy. We haven't tested the orbital moments against measurements.", "The remaining notes are on the crystal's structure and ground state.", "r²SCAN puts the magnetic metals Cr, Fe and Co too low in energy beside many of their compounds, so one that has been made can seem unstable, most of all where that element is among its competing phases.", "r²SCAN can give a metal moments that are too large, or that the real one lacks, and can choose the wrong order."], "values": {"anisotropy_constant_MJ_per_m3": 0.083, "anisotropy_energy_meV_per_magnetic_atom": 0.023, "easy_axis": "b", "hard_axis": "[−0.24 0 1]", "direction_is_clear_of_the_k_point_error": true, "orbital_moments_μB": {"spins along b": {"Fe": 0.012, "Ni": 0.003}, "spins along [0.71 0 1]": {"Fe": 0.009, "Ni": 0.002}}}, "structure": {"cell": {"a": 8.138, "b": 2.843, "c": 3.892, "beta": 105.24}, "sites": [["Fe", "2a", 0, 0, 0], ["Ni", "2a", 0.2318, 0, 0.6139], ["Si", "2a", 0.4929, 0, 0.4834], ["Si", "2a", 0.7337, 0, 0.1173]], "relaxed_in": "r²SCAN", "starting_structure": "a calculated one from the Alexandria database"}, "ground_state": {"method": "r²SCAN", "program": "dft", "energy_above_hull_meV_per_atom": 71, "magnetic_order": "antiferromagnetic"}, "notes_on_the_results": {"notes": ["In the calculated order, spins are parallel out to 3.89 Å, and opposed in all of the Fe–Fe pairs at 4.31 Å and in none at 4.82 Å. The real crystal's pattern can be another.", "Spin–orbit coupling is added to the collinear state by second variation. In r²SCAN the spin moments within atomic spheres are Fe ±0.78, Ni ±0.07 μB.", "The easiest direction is b. Spins along [0.71 0 1] cost 0.0226 meV per magnetic atom more, and along [−0.24 0 1], the hardest, 0.0377. The barrier between the first two is K = 0.083 MJ/m³, to within about 0.003 from the k-points and how they are summed.", "In meV per magnetic atom, the energy along [0.71 0 1] less that along b is made of +0.0165 from spin–orbit coupling in second variation with smearing, +0.0005 from removing the smearing and +0.0056 from the dipolar fields between the atoms (without a sample's shape). Half the change in each element's spin–orbit energy is Fe +0.0188, Ni −0.0018, Si −0.0002. That splits what two elements cause together equally between them, and would add up to the first part if second order were exact.", "Orbital moments are means over a site's atoms, projected on orthogonalised (Löwdin) atomic orbitals, in second variation, and positive where parallel to the atom's spin.", "The dipolar part is summed over the spin density of the run without spin–orbit coupling. It leaves out each atom's field on itself, taking an atom to be all the points that lie nearest to it. With touching spheres as the atoms, it would be +0.0053 meV per magnetic atom, in place of +0.0056.", "In its projected form, r²SCAN sees the spin density only along the direction that is being tested, so a tilt of the spins away from that direction has no exchange field.", "The finest k-mesh has 3,840 points. The directions' energies are summed on it by tetrahedra, which have no smearing but converge more slowly with the k-mesh. The density, the spin and orbital moments and the elements' shares have a Gaussian smearing of 0.1 eV. The PAW data and the cutoff, of 561 eV, are the defaults of the DFT code.", "The remaining notes are on the crystal's structure and ground state.", "The crystal lies 71 meV per atom above another structure of this formula, one from our own calculations in space group R3."]}, "run_times": {"this_property": ["r²SCAN single point (8 atoms, 480 k-points, spin-polarised): 24 s on 4 vCPUs (Intel Xeon).", "NumPy and SciPy, dipolar sum over the spin density: 2 s on 4 vCPUs (Intel Xeon).", "r²SCAN single point with force-theorem magnetic anisotropy, continued from the converged state (8 atoms, 480 k-points, 3,840-point k-mesh for the non-self-consistent bands, spin-polarised): 6.7 min on 4 vCPUs (Intel Xeon).", "Together these used 28 vCPU-minutes."]}}